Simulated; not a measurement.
{"formula": "Ba3CaSn2", "space_group": "Ibam", "property": "effective masses", "method": {"name": "r²SCAN without spin–orbit coupling or phonons, as the bare bands' conductivity masses, averaged over each edge's carriers at 300 K", "program": "The DFT code and BoltzTraP2 26.3.1", "known_error": "In our tests against HSE06 with spin–orbit coupling, r²SCAN's mean masses were 8% off for the electrons of 12 semiconductors and 13% off for the holes of nine, which were mostly too light."}, "notes": ["A carrier's mass is the harmonic mean over directions.", "The distance to the next band is the least at one k-point, among the states within 0.1 eV of the edge.", "Spin–orbit coupling on its heavy atoms can change the masses markedly."], "caution": "The crystal's structure or ground state is in some doubt; see the notes after the results.", "structure": {"cell": {"a": 7.947, "b": 17.17, "c": 7.553}, "sites": [["Ba", "4a", 0, 0, 0.25], ["Ba", "8j", 0.2141, 0.3167, 0], ["Ca", "4b", 0.5, 0, 0.25], ["Sn", "8j", 0.2264, 0.6164, 0]], "relaxed_in": "r²SCAN", "starting_structure": "a calculated one from the Alexandria database"}, "values": {"electron_mass_mₑ": 0.22, "electron_masses_by_direction_mₑ": {"along a": 0.15, "along c": 0.18, "along b": 1.1}, "electron_density_of_states_mass_mₑ": 0.27, "effective_density_of_conduction_states_at_300_K_per_cm3": 3.5e+18, "conduction_bottom_at": "Γ", "distance_to_the_next_conduction_band_eV": 0.31, "hole_mass_mₑ": 0.48, "hole_masses_by_direction_mₑ": {"along a": 0.33, "along c": 0.44, "along b": 1.2}, "hole_density_of_states_mass_mₑ": 0.64, "effective_density_of_valence_states_at_300_K_per_cm3": 1.3e+19, "valence_top_at": "Γ", "distance_to_the_next_valence_band_eV": 0.0}, "ground_state": {"method": "r²SCAN", "program": "dft", "energy_above_hull_meV_per_atom": 58, "magnetic_order": "none"}, "notes_on_the_results": {"notes": ["The remaining notes are on the crystal's structure and ground state.", "In r²SCAN, a gap as narrow as this crystal's is often half the real one, or less."]}, "run_times": {"this_property": ["r²SCAN single point with band energies (12 atoms, 48 k-points, bands at 26 k-points): 37 s on 4 vCPUs (AMD EPYC).", "r²SCAN single point with band energies, 5 runs (12 atoms, 48 k-points): from 22 s (bands at 130 k-points) to 33 s (bands at 195 k-points) on 16 vCPUs (AMD EPYC), summing to 2.4 min.", "BoltzTraP2, band interpolation and Boltzmann transport (12 atoms, 6 bands, 492 irreducible k-points): 10 s on 4 vCPUs (AMD EPYC).", "Together these used 41 vCPU-minutes."]}}